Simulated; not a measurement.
{"formula": "BSF", "space_group": "Amm2", "property": "band gap", "method": {"name": "HSE06, without phonons or spin–orbit coupling, but for the values that name the coupling", "program": "dft", "known_error": "In our tests on 150 semiconductors to which it gave 1 to 4 eV, HSE06 missed the measured gap by 0.3 eV on average, and was up to about 1 eV too narrow in ionic ones."}, "notes": ["Coordinates of k are in the reciprocal axes of the conventional cell."], "values": {"band_gap_eV": 3.6, "gap_type": "indirect", "valence_top_at": "zone-boundary point k = (0.5, 0, 0)", "conduction_bottom_at": "zone-boundary point k = (0.5, 0.5, 0.5)", "least_direct_gap_eV": 3.97, "least_direct_gap_at": "zone-boundary point k = (0.5, 0, 0)", "band_gap_with_spin_orbit_eV": 3.6}, "structure": {"cell": {"a": 2.975, "b": 6.298, "c": 5.423}, "sites": [["B", "2a", 0, 0, 0], ["S", "2b", 0.5, 0, 0.1938], ["F", "2a", 0, 0, 0.7577]], "relaxed_in": "r²SCAN+rVV10", "starting_structure": "a calculated one from the Alexandria database"}, "ground_state": {"method": "r²SCAN+rVV10", "program": "dft", "energy_above_hull_meV_per_atom": 62, "band_gap_eV": 2.92, "magnetic_order": "none"}, "notes_on_the_results": {"notes": ["Spin–orbit coupling doesn't change the gap in r²SCAN on this structure, and so is taken not to change HSE06's.", "The remaining notes are on the crystal's structure and ground state.", "The crystal lies 62 meV per atom above another structure of this formula, one from our own calculations in space group P3m1, whose strongest bonds, judged by their lengths, form layers."]}, "run_times": {"this_property": ["HSE06 single point with band energies (3 atoms, 216 k-points, bands at 2 k-points): 7 s on 16 vCPUs (AMD EPYC).", "r²SCAN single point, 2 runs (3 atoms): 5 s (180 k-points) and 8 s (792 k-points) on 4 vCPUs (AMD EPYC).", "r²SCAN single point with band energies, 3 runs (3 atoms, 180 k-points): from 5 s (bands at 29 k-points) to 8 s (bands at 187 k-points) on 4 vCPUs (AMD EPYC), summing to 18 s.", "r²SCAN+SOC single point with band energies (3 atoms, 180 k-points, with a search for the band edges over many further k-points): 10 s on 4 vCPUs (AMD EPYC).", "Together these used 4.6 vCPU-minutes.", "Of these, the runs added for a study of the band edges with spin–orbit coupling (methods run: r²SCAN, r²SCAN+SOC) used 2.7 vCPU-minutes.", "A calculation may also rest on runs that weren't added for it."]}}